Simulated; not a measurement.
{"formula": "MgAl2O4", "space_group": "Fd-3m", "property": "infrared spectrum", "method": {"name": "r²SCAN, from the harmonic vibrations at Γ and the Born charges", "program": "dft", "known_error": "In our tests of r²SCAN on 200 measured infrared and Raman lines of 41 crystals, half of the frequencies were within 1.6% and nine in ten within 7%, soft ones worst, but no intensity was compared with a measurement."}, "notes": ["By symmetry, the optical modes are A1g + Eg + 3T2g, seen in Raman spectra alone; 4T1u, seen in infrared spectra alone; and 2A2u + 2Eu + T1g + 2T2u, seen in neither.", "The lines are at their harmonic, transverse frequencies. Stability away from Γ wasn't calculated. Only some are described one by one, mostly the strongest. Intensities are areas, averaged over directions and for a mole of the formula as it's written. A relative one has the largest as 100, and is null where symmetry forbids the line. Only the main shares of the kinetic energy are given. A line with no motion named may still stretch bonds.", "The remaining notes are on the crystal's structure and ground state.", "The gap in r²SCAN is typically 20 to 30% too narrow, by our tests."], "values": {"infrared_active_lines": 4, "strongest_line_cm-1": 477, "its_intensity_km_per_mol": 3705, "total_intensity_km_per_mol": 4882, "highest_polar_longitudinal_frequency_cm-1": 855, "lines": [{"frequency_cm-1": 266, "symmetry": "T2u", "relative_intensity": null, "raman_active": false, "kinetic_energy": "Al 80%, O 20%"}, {"frequency_cm-1": 310, "symmetry": "T1u", "relative_intensity": 3, "raman_active": false, "kinetic_energy": "Mg 51%, Al 27%, O 22%"}, {"frequency_cm-1": 477, "symmetry": "T1u", "relative_intensity": 100, "raman_active": false, "kinetic_energy": "Al 52%, O 43%", "motion": "stretches Al–O"}, {"frequency_cm-1": 675, "symmetry": "T1u", "relative_intensity": 28, "raman_active": false, "kinetic_energy": "O 61%, Al 37%", "motion": "stretches Al–O"}, {"frequency_cm-1": 769, "symmetry": "A1g", "relative_intensity": null, "raman_active": true, "kinetic_energy": "O 100%", "motion": "stretches Mg–O and Al–O"}], "all_absorbing_lines_cm-1": [310, 477, 583, 675], "their_relative_intensities": [3, 100, 1, 28]}, "structure": {"origin_choice": 2, "cell": {"a": 8.084}, "sites": [["Mg", "8a", 0.125, 0.125, 0.125], ["Al", "16d", 0.5, 0.5, 0.5], ["O", "32e", 0.2636, 0.2636, 0.2636]], "relaxed_in": "r²SCAN", "starting_structure": "a measured one from the Crystallography Open Database"}, "measured": ["The measured highest Raman-active phonon that isn't an LO mode is 768 cm⁻¹, at room temperature, by Raman spectroscopy, on a single crystal (D’Ippolito et al., Journal of Raman Spectroscopy, 2015).", "A measured frequency includes anharmonicity, which a harmonic one leaves out, and a mode that the measurement doesn't see can lie higher."], "ground_state": {"method": "r²SCAN", "program": "dft", "energy_above_hull_meV_per_atom": 0, "magnetic_order": "none"}, "notes_on_the_results": {"notes": ["The measured lines, matched by symmetry and order, are from Zeidler et al. (arXiv:1304.1717; at 300 K).", "The Born charges, as means over directions and each element's atoms, are 2.03 for Mg, 2.80 for Al and −1.91 for O. A flat surface's strongest phonon polariton, at which the permittivity is −1, lies at 795 cm⁻¹."]}, "run_times": {"this_property": ["r²SCAN DFPT Γ-point phonons, permittivity and Born charges with their ground state (14 atoms, 4×4×4 k-mesh, 4×4×4 k-mesh for the field's response in a reduced basis): 1.9 min on 4 vCPUs (Intel Xeon)."]}}